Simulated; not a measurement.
{"formula": "CsNpTe2", "space_group": "R-3m", "property": "band gap", "method": {"name": "HSE06, without phonons or spin–orbit coupling", "program": "dft", "known_error": "We have no test on such magnets, and in our tests on four magnetic dioxides of actinides HSE06 missed the measured gap by 0.3 eV on average."}, "notes": ["The least direct gap is taken within one spin.", "Spin–orbit coupling, which is left out, splits the 5f bands of neptunium, and may change this gap markedly.", "HSE06 with spin–orbit coupling isn't set up here for magnets.", "Coordinates of k are in the reciprocal axes of the conventional cell.", "The remaining notes are on the crystal's structure and ground state.", "A partly filled 5f shell has several states in r²SCAN, and a calculation can end in one that is up to 0.1 eV per atom above the lowest, with another gap and another ranking of the magnetic orders.", "The ground state's moments on neptunium are the spins alone, without the orbital moments that spin–orbit coupling brings. The real moments on neptunium, and their order, may be quite different, or they may vanish.", "The ground state's two gaps alone don't show whether spin–orbit coupling has inverted the bands.", "r²SCAN+rVV10 can choose the wrong magnetic order, or give one to a crystal that really has none."], "caution": "The crystal's structure or ground state is in some doubt; see the notes after the results.", "values": {"band_gap_eV": 1.25, "gap_type": "indirect", "valence_top_at": "Γ", "conduction_bottom_at": "zone-boundary point k = (0, 0.5, 1)", "least_direct_gap_eV": 1.66, "least_direct_gap_at": "zone-boundary point k = (0, 0.5, 1)", "band_gap_with_spin_orbit_eV": null}, "structure": {"cell": {"a": 4.625, "c": 26.596}, "sites": [["Cs", "3a", 0, 0, 0], ["Np", "3b", 0, 0, 0.5], ["Te", "6c", 0, 0, 0.2318]], "relaxed_in": "r²SCAN+rVV10", "starting_structure": "a calculated one from the Alexandria database"}, "ground_state": {"method": "r²SCAN+rVV10", "program": "dft", "energy_above_hull_meV_per_atom": 0, "band_gap_eV": 0.64, "band_gap_with_spin_orbit_eV": 0.32, "magnetic_order": "ferromagnetic", "kind_of_order_is_decided_in_this_method": false}, "notes_on_the_results": {"notes": ["Both edges belong to the majority spin.", "The remaining notes are on the crystal's structure and ground state.", "A distortion to a lower symmetry strains the crystal by up to 0.3%, which is averaged out in the structure that is given.", "Its orders lie further apart than couplings of spins could put them, mostly by their fillings of the 5f orbitals, so the order is in doubt."]}, "run_times": {"this_property": ["HSE06 single point with band energies, 2 runs (4 atoms, 42 k-points, bands at 4 k-points, spin-polarised): 2.9 to 6.2 min each on 16 vCPUs (Intel Xeon).", "PBEsol+U single point, 3 runs (4 atoms, 24 k-points, spin-polarised): 10 to 84 s each on 4 vCPUs (Intel Xeon), summing to 1.9 min.", "PBEsol+U search for the lowest filling of the orbitals (4 atoms, 24 k-points, spin-polarised, light settings): 33 s on 4 vCPUs (Intel Xeon).", "Together these used 2.6 vCPU-hours."]}}